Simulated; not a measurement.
{"formula": "Tl2AgCuS2", "space_group": "Ibam", "property": "effective masses", "method": {"name": "r²SCAN+rVV10 without spin–orbit coupling or phonons, as the bare bands' conductivity masses, averaged over each edge's carriers at 300 K", "program": "The DFT code and BoltzTraP2 26.3.1"}, "notes": ["The layers lie in the ac plane.", "A carrier's mass is the harmonic mean over directions.", "The distance to the next band is the least at one k-point, among the states within 0.1 eV of the edge.", "Spin–orbit coupling on its heavy atoms can change the masses markedly.", "Coordinates of k are in the reciprocal axes of the conventional cell.", "The remaining notes are on the crystal's structure and ground state.", "r²SCAN+rVV10 puts Cu's and Ag's filled d levels too high, so such a compound's gap is typically 0.6 to 1.1 eV too narrow, and can close.", "With spin–orbit coupling a gap in r²SCAN+rVV10 is usually too narrow, so it needn't be nearer the real one than the gap without."], "caution": "Some of these results are doubtful; see the notes after them.", "structure": {"cell": {"a": 5.738, "b": 15.912, "c": 5.727}, "sites": [["Tl", "8j", 0.2359, 0.1724, 0], ["Ag", "4a", 0, 0, 0.25], ["Cu", "4b", 0.5, 0, 0.25], ["S", "8j", 0.2129, 0.4057, 0]], "relaxed_in": "r²SCAN+rVV10", "starting_structure": "a calculated one from the Alexandria database"}, "values": {"electron_mass_mₑ": 0.22, "electron_masses_by_direction_mₑ": {"along a": 0.16, "along c": 0.21, "along b": 0.35}, "electron_mass_within_layers_mₑ": 0.18, "electron_density_of_states_mass_mₑ": 0.61, "effective_density_of_conduction_states_at_300_K_per_cm3": 1.2e+19, "conduction_bottom_at": "near k = (0.31, 0.96, 0.31)", "distance_to_the_next_conduction_band_eV": 0.68, "hole_mass_mₑ": 0.77, "hole_masses_by_direction_mₑ": {"along a": 0.35, "along c": 1.3, "along b": 3.8}, "hole_mass_within_layers_mₑ": 0.55, "hole_density_of_states_mass_mₑ": 2.3, "effective_density_of_valence_states_at_300_K_per_cm3": 8.7e+19, "valence_top_at": "near k = (0.32, 0.85, 0)", "distance_to_the_next_valence_band_eV": 0.55}, "ground_state": {"method": "r²SCAN+rVV10", "program": "dft", "energy_above_hull_meV_per_atom": 31, "magnetic_order": "none"}, "notes_on_the_results": {"notes": ["HSE06 puts the conduction bottom near k = (0.26, 0, 0.04), so the electrons' masses may differ from these.", "The gap of these bands, 0.47 eV, is well under HSE06's with spin–orbit coupling, 0.82, so a light band's mass is probably too light."], "on_the_method": {"known_error": "These bands' gap is far from HSE06's, which our tests don't cover, and a light band's mass can then be off by a factor of two or more."}}, "run_times": {"this_property": ["r²SCAN+rVV10 single point with band energies, 6 runs (12 atoms, 120 k-points): from 8 s (bands at 40 k-points) to 44 s (bands at 320 k-points) on 16 vCPUs (Intel Xeon), summing to 2.1 min.", "r²SCAN+rVV10 single point with band energies (12 atoms, 120 k-points, bands at 2 k-points): 15 s on 4 vCPUs (Intel Xeon).", "BoltzTraP2, band interpolation and Boltzmann transport (12 atoms, 4 bands, 780 irreducible k-points): 18 s on 4 vCPUs (AMD EPYC).", "Together these used 36 vCPU-minutes."]}}